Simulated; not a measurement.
{"formula": "NaPbMnO4", "space_group": "Imma", "property": "Bader charges", "method": {"name": "r²SCAN+U (U = 1.7 eV on Mn), with Bader's analysis of the density", "program": "our DFT code", "known_error": "In our tests on over 100 crystals, our DFT code's and VASP's mean charges of an element differed by 0.01 e in the median, and by about 0.3 e at most, in perchlorates, where our DFT code's match a calculation with all the electrons."}, "notes": ["Sites are numbered by element in the order of the structure's list, and are given only where an element's atoms differ by 0.05 e or more.", "A Bader charge is not an oxidation state: in a salt it's usually smaller, and in an alloy it also counts how the atoms share the space.", "Our own script averages the atoms' charges, and gives any maximum of the density on a bond between two like atoms of a non-metal or metalloid to those atoms.", "The values leave out spin–orbit coupling.", "The remaining notes are on the crystal's structure and ground state.", "In our tests on oxides, the gap in r²SCAN with a U missed measured ones by 0.5 eV on average, and was about as often too wide as too narrow.", "r²SCAN+U can choose the wrong magnetic order, or give one to a crystal that really has none."], "structure": {"cell": {"a": 5.936, "b": 6.528, "c": 9.7}, "sites": [["Na", "4e", 0, 0.25, 0.6493], ["Pb", "4a", 0, 0, 0], ["Mn", "4c", 0.25, 0.25, 0.25], ["O", "8h", 0, 0.0533, 0.2325], ["O", "8i", 0.2366, 0.25, 0.0099]], "relaxed_in": "r²SCAN+U (U = 1.7 eV on Mn)", "starting_structure": "a calculated one from the Alexandria database"}, "values": {"mean_charges_e": {"Na": 0.88, "Pb": 2.07, "Mn": 1.81, "O": -1.19}, "charges_of_unlike_sites_e": {"O1": -1.21, "O2": -1.16}, "mean_basin_volumes_Å3": {"Na": 9.0, "Pb": 14.5, "Mn": 8.6, "O": 15.5}}, "ground_state": {"method": "r²SCAN+U", "program": "our DFT code", "energy_above_hull_meV_per_atom": 102, "magnetic_order": "antiferromagnetic"}, "run_times": {"this_property": ["Our DFT code, r²SCAN+U single point with Bader charges (14 atoms, 240 k-points, spin-polarised): 46 s on 16 vCPUs (Intel Xeon)."]}}